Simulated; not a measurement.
{"formula": "MgCrP2O7", "space_group": "P2_1/c", "property": "refractive index and optical absorption", "method": {"name": "r²SCAN+U by independent particles, moved to HSE06's gap, without excitons, local fields, phonons or spin–orbit coupling", "program": "dft", "known_error": "We have no test on magnets, and in our tests on 54 other crystals with direct gaps over 1.2 eV, it missed the refractive index measured below the gap by 3% on average."}, "notes": ["In a magnet one shift for all transitions is crude, and those within an ion's own shell, which colour many such crystals, are missing.", "The onsets share the error of HSE06's gap. In our tests on 44 magnetic insulators of 3d metals, HSE06 missed the measured gap, mostly an edge of absorption, by 0.7 eV on average, and was usually too wide.", "Coordinates of k are in the reciprocal axes of the conventional cell.", "The remaining notes are on the crystal's structure and ground state.", "In our tests on oxides, the gap in r²SCAN with a U missed measured ones by 0.5 eV on average, and was about as often too wide as too narrow.", "r²SCAN+U can choose the wrong magnetic order, or give one to a crystal that really has none."], "values": {"refractive_index_at_long_wavelengths": 1.62, "electronic_permittivity": 2.63, "refractive_index_at_589_nm": 1.64, "refractive_index_at_589_nm_by_polarisation": {"at 52° from c": 1.62, "at 32° from a": 1.63, "along b": 1.65}, "birefringence_at_long_wavelengths": 0.023, "birefringence_at_589_nm": 0.024, "abbe_number": 73, "onset_of_direct_absorption_at_1_per_μm_eV": 4.15, "onset_above_band_gap_eV": 0.04, "onset_of_direct_absorption_at_10_per_μm_eV": 7.61, "direct_absorption_at_589_nm_per_μm": 0, "efficiency_of_an_ideal_solar_cell_0.5_μm_thick_by_direct_absorption_percent": 0.0}, "structure": {"cell": {"a": 7.008, "b": 8.312, "c": 9.265, "beta": 109.88}, "sites": [["Mg", "4e", 0.1875, 0.0676, 0.3143], ["Cr", "4e", 0.2595, 0.0623, 0.8886], ["P", "4e", 0.0403, 0.7273, 0.9722], ["P", "4e", 0.4302, 0.7428, 0.2492], ["O", "4e", -0.0025, 0.5878, 0.8621], ["O", "4e", 0.0445, 0.6116, 0.3919], ["O", "4e", 0.1105, 0.2413, 0.4409], ["O", "4e", 0.2576, 0.6881, 0.0917], ["O", "4e", 0.3727, 0.5978, 0.7965], ["O", "4e", 0.3787, 0.2487, 0.2961], ["O", "4e", 0.4476, 0.6096, 0.3654]], "relaxed_in": "r²SCAN+U (U = 1 eV on Cr)", "starting_structure": "a calculated one from the Materials Project"}, "ground_state": {"method": "r²SCAN+U", "program": "dft", "energy_above_hull_meV_per_atom": 39, "magnetic_order": "antiferromagnetic"}, "notes_on_the_results": {"notes": ["Every transition is moved up by 1.94 eV, which makes the least direct gap 4.13 eV, as in HSE06. That is also its band gap, to within 0.02 eV.", "The transition across r²SCAN+U's least direct gap, at the zone-boundary point k = (0.5, 0, 0), is forbidden or nearly so: its Kane energy 2|p|²/m is under 0.01 eV. No transition at that point up to 3.0 eV higher has a mean Kane energy of 1 eV.", "Some polarisation reaches 1 per μm at 4.13 eV, and each has done so by 4.35 eV. But they don't all reach it at once until 7.05 eV.", "The remaining notes are on the crystal's structure and ground state.", "Another structure of this formula, one from the Materials Project in space group P-1, lies 28 meV per atom below the crystal."]}, "run_times": {"this_property": ["HSE06 single point with band energies (44 atoms, 20 k-points, bands at 7 k-points, spin-polarised): 2.7 min on 32 vCPUs (Intel Xeon).", "r²SCAN+U single point with independent-particle optics (44 atoms, 72 k-points, 36-point k-mesh for the optics, 288 bands, k·p interpolation between the k-points, spin-polarised): 2.4 min on 16 vCPUs (Intel Xeon).", "r²SCAN+U single point with independent-particle optics (44 atoms, 72 k-points, 1 k-point for the optics, 79 empty bands, spin-polarised): 3.3 min on 16 vCPUs (Intel Xeon).", "Together these used 3.0 vCPU-hours."]}}